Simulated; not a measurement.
{"formula": "YScRuIr", "space_group": "F-43m", "property": "plasma frequency and Fermi velocity", "method": {"name": "r²SCAN", "program": "The DFT code and BoltzTraP2 26.3.1", "known_error": "In our tests on 28 metals, its plasma frequencies missed the measured ones by 13% in the median and were mostly too high, most of all in the magnets Fe and FeSn, at 1.7 and 2.6 times the measured."}, "notes": ["BoltzTraP2 interpolated the bands from 104 irreducible k-points. The sums over the Fermi surface are at 300 K, without spin–orbit coupling. The plasma frequency is Drude's, unscreened. All electrons are taken to have one mean free path λ, which isn't calculated. Correlations that make electrons heavier are left out."], "structure": {"cell": {"a": 6.605}, "sites": [["Y", "4a", 0, 0, 0], ["Sc", "4b", 0.5, 0.5, 0.5], ["Ru", "4c", 0.25, 0.25, 0.25], ["Ir", "4d", 0.75, 0.75, 0.75]], "relaxed_in": "r²SCAN", "starting_structure": "a calculated one from the Alexandria database"}, "values": {"plasma_frequency_eV": 6.31, "rms_fermi_velocity_1e5_m_per_s": 7.99, "resistivity_times_mean_free_path_1e-16_ohm_m2": 10.2}, "ground_state": {"method": "r²SCAN", "program": "dft", "energy_above_hull_meV_per_atom": 58, "magnetic_order": "none"}, "notes_on_the_results": {"notes": ["On their own k-mesh, these sums have 0.43 states per eV and atom at the Fermi level."]}, "run_times": {"this_property": ["r²SCAN single point with band energies, 3 runs (4 atoms, 9×9×9 k-mesh): from 7 s (bands at 45 k-points) to 15 s (bands at 320 k-points) on 4 vCPUs (AMD EPYC), summing to 31 s.", "BoltzTraP2, band interpolation and Boltzmann transport, 2 runs (4 atoms, 3 bands): 10 s (45 irreducible k-points) and 10 s (104 irreducible k-points) on 4 vCPUs (AMD EPYC).", "Together these used 3.4 vCPU-minutes."]}}